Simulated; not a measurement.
{"formula": "BaAu2VSe4", "space_group": "I222", "property": "phonon spectrum", "method": {"name": "harmonic phonons by finite displacements in r²SCAN+rVV10", "program": "The DFT code for the forces and phonopy 4.13 for the interpolation, with our own scripts for the force constants and sums", "known_error": "In our tests on crystals that r²SCAN makes magnetic metals, the highest optical frequency at Γ, without any longitudinal shift, was typically 4% from the measured one and at worst 19% (12 crystals), but it gave a stable ferromagnet (hcp Co) a large imaginary mode in two programs."}, "notes": ["The force constants are from frozen waves at 6 distinct wavevectors, on a superlattice that is at least 13 Å across. The softest waves were calculated again with more k-points.", "Its magnetic state has less symmetry than its space group, as has any distortion that comes with it, which can split modes, and where it makes two kinds of one named point, the softer is listed.", "The electrons are smeared by 0.15 eV, which weakens any anomaly that comes from the Fermi surface.", "The sums over the modes are given whether or not the crystal survives to each temperature, and leave out anharmonicity, thermal expansion, the electrons' part and the spins' part.", "The k-points can move a metal's low modes far: in our tests a denser mesh raised one by half in one metal, and made a large imaginary one real in another.", "The spectrum is that of this magnetic state, and weak moments that the real metal lacks could hide an instability.", "An instability that the Fermi surface causes between the calculated wavevectors could be missed, as could a weak one to a uniform strain.", "The Debye temperature is that of a Debye spectrum with the same mean frequency, and can lie far from the usual one, which rests on the sound waves.", "A negative frequency is an imaginary one.", "Wavevectors q are in the reciprocal axes of the conventional cell.", "The values leave out spin–orbit coupling.", "The remaining notes are on the crystal's structure and ground state.", "r²SCAN+rVV10 can give a metal moments that are too large, or that the real one lacks, and can choose the wrong order."], "caution": "Some of these results are doubtful; see the notes after them.", "structure": {"cell": {"a": 6.542, "b": 7.869, "c": 8.358}, "sites": [["Ba", "2a", 0, 0, 0], ["Au", "4j", 0, 0.5, 0.1686], ["V", "2c", 0, 0, 0.5], ["Se", "8k", 0.1929, 0.18, 0.3316]], "relaxed_in": "r²SCAN+rVV10", "starting_structure": "a calculated one from the Open Quantum Materials Database"}, "values": {"has_imaginary_modes": false, "highest_frequency_cm-1": 340, "optical_frequencies_at_gamma_cm-1": [11, 24, 33, 47, 48, 59, 76, 89, 97, 103, 103, 106, 129, 175, 190, 198, 211, 220, 284, 317, 336], "frequencies_at_zone_boundary_cm-1": {"q = (1/2, 1/2, 0)": [17, 23, 29, 32, 37, 41, 47, 54, 64, 70, 91, 92, 100, 101, 112, 127, 183, 184, 185, 213, 220, 294, 326, 338], "q = (1/2, 0, 1/2)": [22, 31, 33, 34, 42, 47, 51, 52, 71, 72, 76, 91, 94, 96, 119, 126, 177, 184, 194, 213, 220, 294, 325, 337], "q = (0, 1/2, 1/2)": [23, 27, 30, 33, 44, 44, 47, 47, 73, 79, 83, 91, 93, 95, 120, 121, 177, 183, 191, 218, 218, 284, 320, 338], "q = (0, 0, 1)": [26, 29, 31, 35, 42, 48, 57, 59, 62, 84, 86, 89, 91, 106, 115, 117, 164, 185, 202, 213, 219, 279, 323, 340]}, "dispersion_cm-1": {"(ζ, 0, 0)": {"ζ = 0": [0, 0, 0, 11, 24, 33, 47, 48, 59, 76, 89, 97, 103, 103, 106, 129, 175, 190, 198, 211, 220, 284, 317, 336], "ζ = 1/4*": [12, 22, 23, 32, 37, 40, 43, 46, 55, 71, 89, 96, 98, 106, 107, 129, 172, 190, 196, 215, 217, 289, 320, 336], "ζ = 1/2*": [24, 31, 32, 35, 44, 45, 45, 47, 57, 71, 90, 93, 96, 104, 110, 126, 176, 185, 194, 213, 219, 293, 325, 337], "ζ = 3/4*": [25, 30, 31, 40, 42, 44, 52, 56, 60, 78, 88, 91, 93, 105, 115, 119, 172, 187, 194, 213, 220, 286, 324, 339], "ζ = 1": [26, 29, 31, 35, 42, 48, 57, 59, 62, 84, 86, 89, 91, 106, 115, 117, 164, 185, 202, 213, 219, 279, 323, 340]}, "(0, ζ, 0)": {"ζ = 0": [0, 0, 0, 11, 24, 33, 47, 48, 59, 76, 89, 97, 103, 103, 106, 129, 175, 190, 198, 211, 220, 284, 317, 336], "ζ = 1/4*": [7, 16, 21, 22, 29, 39, 46, 48, 56, 76, 90, 95, 100, 104, 110, 126, 179, 185, 194, 213, 220, 283, 318, 337], "ζ = 1/2*": [17, 25, 30, 34, 43, 43, 47, 50, 55, 78, 91, 92, 95, 106, 114, 121, 176, 184, 192, 217, 219, 282, 321, 338], "ζ = 3/4*": [25, 29, 30, 36, 40, 47, 56, 57, 60, 81, 88, 90, 92, 106, 116, 117, 167, 184, 198, 216, 219, 280, 322, 340], "ζ = 1": [26, 29, 31, 35, 42, 48, 57, 59, 62, 84, 86, 89, 91, 106, 115, 117, 164, 185, 202, 213, 219, 279, 323, 340]}, "(0, 0, ζ)": {"ζ = 0": [0, 0, 0, 11, 24, 33, 47, 48, 59, 76, 89, 97, 103, 103, 106, 129, 175, 190, 198, 211, 220, 284, 317, 336], "ζ = 1/4*": [-6, 12, 15, 24, 29, 38, 48, 54, 59, 76, 89, 93, 96, 102, 113, 128, 174, 189, 197, 211, 220, 284, 318, 336], "ζ = 1/2*": [-3, 20, 26, 31, 38, 43, 49, 61, 75, 76, 78, 90, 93, 97, 116, 126, 169, 187, 199, 212, 219, 283, 320, 338], "ζ = 3/4*": [20, 28, 32, 32, 40, 47, 54, 62, 65, 80, 90, 90, 91, 96, 115, 122, 166, 185, 201, 213, 219, 281, 322, 340], "ζ = 1": [26, 29, 31, 35, 42, 48, 57, 59, 62, 84, 86, 89, 91, 106, 115, 117, 164, 185, 202, 213, 219, 279, 323, 340]}}, "density_of_states": {"bin_width_cm-1": 20, "percent_of_modes": [2, 17, 15, 7, 15, 6, 4, 0, 4, 9, 8, 0, 0, 0, 4, 0, 8, 0]}, "mean_frequency_cm-1": 124, "mean_frequency_by_element_cm-1": {"Ba": 65, "Au": 68, "V": 241, "Se": 138}, "debye_temperature_of_the_mean_frequency_K": 238, "widest_gap_cm-1": 59, "branch_groups": [{"branches": 16, "range_cm-1": [0, 129], "kinetic_energy_percent": {"Se": 43, "Au": 33, "Ba": 19}}, {"branches": 3, "range_cm-1": [164, 202], "kinetic_energy_percent": {"Se": 98}}, {"branches": 2, "range_cm-1": [211, 220], "kinetic_energy_percent": {"Se": 64, "Au": 36}}, {"branches": 1, "range_cm-1": [279, 294], "kinetic_energy_percent": {"V": 61, "Se": 39}}, {"branches": 1, "range_cm-1": [317, 326], "kinetic_energy_percent": {"V": 72, "Se": 28}}, {"branches": 1, "range_cm-1": [336, 340], "kinetic_energy_percent": {"V": 75, "Se": 25}}], "zero_point_energy_meV_per_atom": 23.1, "vibrational_free_energy_meV_per_atom": {"50 K": 21, "100 K": 12, "200 K": -19, "298 K": -62, "600 K": -236, "1000 K": -526}, "vibrational_entropy_J_per_K_mol_atoms": {"50 K": 11.3, "100 K": 22.3, "200 K": 36.8, "298 K": 46.1, "600 K": 63.2, "1000 K": 75.8}, "isochoric_heat_capacity_J_per_K_mol_atoms": {"50 K": 12.9, "100 K": 18.7, "200 K": 22.7, "298 K": 23.9, "600 K": 24.7, "1000 K": 24.8}, "isochoric_specific_heat_at_298_K_J_per_g_K": 0.212, "mean_on_site_force_constant_N_per_m": {"Ba": 42, "Au": 97, "V": 216, "Se": 117}, "rms_displacement_along_one_axis_at_298_K_Å": null, "rms_displacement_along_one_axis_at_0_K_Å": null, "rms_displacement_by_axis_at_298_K_Å": null}, "ground_state": {"method": "r²SCAN+rVV10", "program": "dft", "energy_above_hull_meV_per_atom": 84, "magnetic_order": "antiferromagnetic", "kind_of_order_is_decided_in_this_method": false}, "notes_on_the_results": {"notes": ["No mode is imaginary at the wavevectors that were calculated. Between them the interpolation dips to 9i cm⁻¹ in a few modes, which is probably its own error. Calculated directly at q = (0, 0, 2/5), where it gave 9i, the lowest mode is 12 cm⁻¹.", "The zone's boundary is listed only where a wave doubles the cell. The softest mode there has 48% of its kinetic energy on Ba and 36% on Se. Ba moves furthest.", "The displacements are unsettled and may be far off, and the sums at 50 to 200 K are less sure than the rest, since they rest on the longest waves, which the interpolation makes too soft.", "It's calculated as a metal, without LO–TO splitting, so if the real crystal has a gap, the top of each band of modes may be too low.", "The forces are those of its calculated antiferromagnetic order at 0 K.", "The dispersion's lines are in the reciprocal axes of the conventional cell, and run from Γ up to the wave that doubles the primitive cell. A point with * is interpolated, which is least sure for the lowest branches, and can make a real mode imaginary. The moments make some equivalent directions unlike. Each line is only one of those, and its indices don't say which. Here the interpolation may well make the lowest modes too soft.", "The remaining notes are on the crystal's structure and ground state.", "The magnetic order is undecided, since the lowest states are too close to rank with confidence.", "The ground state's bands, in r²SCAN+rVV10, touch or overlap only slightly, and that functional can close a real gap."]}, "run_times": {"this_property": ["r²SCAN+rVV10 single point, 159 runs (spin-polarised): from 76 s (16 atoms, 240 k-points) to 24 min (32 atoms, 240 k-points) on 16 vCPUs, summing to 18 h.", "r²SCAN+rVV10 single point, 23 runs (spin-polarised): from 6.3 min (32 atoms, 240 k-points) to 17 min (80 atoms, 48 k-points) on 32 vCPUs, summing to 4.7 h.", "phonopy, phonon spectrum and thermal properties from given force constants (8 atoms): 2 s on 4 vCPUs (AMD EPYC).", "phonopy, phonon density of states from given force constants (8 atoms): 2 s on 4 vCPUs (AMD EPYC).", "phonopy, phonon dispersion from given force constants (8 atoms): 1 s on 4 vCPUs (AMD EPYC).", "Together these used 436 vCPU-hours."]}}